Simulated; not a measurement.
{"material": "amorphous As₂₀Te₈₀", "nominal_atomic_percent": {"As": 20.0, "Te": 80.0}, "how_its_cells_were_made": "A learned potential (a NEP) cooled 6 melts of about 100 atoms (starting temperature 1200 K) at 0.7 K/ps, under 0.3 GPa, and another, PET-MAD, annealed them. VASP, in r²SCAN+rVV10 without spin, then relaxed each glass's atoms and volume at 0 K. The melts were cooled under a load, which was chosen to bring six trial glasses near their measured densities. So fast a quench leaves more disorder than a real glass has, and the composition may really crystallise or unmix.", "cell": "Number 5 of 6. One cell's values scatter about the glass's.", "atoms_in_the_cell": {"As": 20, "Te": 80}, "structure": {"method": "A learned potential's quench, last relaxed in r²SCAN+rVV10 by our DFT code.", "cubic_cell_side_angstrom": 15.034, "positions_angstrom": {"As": [[5.74, 1.31, 14.58], [2.98, 13.78, 14.62], [3.74, 7.6, 0.7], [4.46, 6.52, 13.59], [5.43, 6.77, 2.36], [14.71, 0.84, 7.03], [8.32, 11.95, 14.89], [0.78, 13.33, 0.58], [1.11, 2.07, 3.79], [12.8, 14.37, 7.54], [11.13, 7.63, 0.02], [11.23, 11.06, 3.32], [13.81, 14.58, 2.66], [6.56, 14.26, 9.78], [8.37, 9.76, 2.77], [13.69, 2.59, 5.61], [8.08, 12.24, 12.45], [9.97, 7.48, 12.81], [2.17, 4.61, 5.27], [10.33, 10.48, 14.49]], "Te": [[8.13, 8.87, 5.27], [9.57, 13.05, 3.52], [14.95, 5.29, 11.66], [8.85, 3.68, 4.38], [3.88, 2.93, 11.64], [12.24, 11.54, 0.87], [14.68, 11.36, 10.03], [7.42, 5.26, 10.88], [6.25, 0.38, 6.24], [5.6, 8.26, 9.87], [14.73, 8.85, 6.84], [7.49, 2.64, 7.59], [3.27, 6.81, 6.33], [11.52, 3.47, 6.88], [11.72, 3.16, 9.62], [6.21, 14.3, 1.1], [1.35, 10.76, 0.83], [11.26, 11.15, 12.15], [6.14, 4.46, 5.21], [6.11, 6.47, 7.11], [6.71, 5.14, 14.08], [11.97, 0.67, 4.33], [8.69, 0.51, 13.03], [0.76, 8.6, 9.38], [3.79, 9.66, 8.26], [14.47, 2.77, 12.52], [13.31, 14.02, 10.18], [4.21, 0.26, 9.14], [2.88, 12.61, 2.76], [14.83, 1.78, 1.53], [11.74, 8.49, 11.1], [10.33, 4.87, 12.62], [2.07, 5.78, 1.69], [4.76, 4.88, 9.89], [6.02, 10.9, 2.66], [10.55, 0.66, 8.12], [10.4, 9.99, 6.54], [3.4, 10.7, 12.1], [11.53, 7.19, 6.61], [12.03, 14.5, 14.86], [2.68, 4.62, 13.59], [7.55, 1.67, 10.35], [2.11, 14.53, 12.15], [13.72, 11.43, 7.18], [5.74, 13.47, 12.18], [12.84, 5.84, 9.84], [7.79, 9.76, 9.11], [7.25, 9.74, 13.09], [9.1, 14.45, 0.7], [4.92, 10.48, 14.4], [0.62, 14.59, 4.64], [9.94, 13.06, 9.18], [14.69, 9.83, 13.66], [1.88, 8.43, 12.53], [13.58, 8.15, 3.08], [1.73, 3.68, 9.05], [3.41, 12.96, 6.6], [10.22, 6.74, 4.2], [1.15, 7.54, 3.67], [0.23, 1.41, 9.91], [0.16, 4.8, 6.99], [8.65, 5.43, 8.33], [2.19, 11.06, 4.99], [4.81, 8.75, 3.99], [7.83, 7.51, 1.51], [12.67, 5.5, 3.15], [6.48, 3.31, 1.11], [7.44, 1.26, 3.87], [8.82, 12.59, 6.68], [11.25, 1.65, 13.0], [13.6, 7.22, 14.36], [5.95, 11.46, 7.65], [14.52, 14.06, 13.22], [3.69, 1.8, 3.36], [10.92, 2.48, 2.53], [13.63, 11.8, 4.19], [2.28, 13.17, 9.43], [11.63, 4.97, 0.17], [3.11, 1.28, 0.24], [3.36, 2.42, 6.17]]}}, "density": {"method": "The volume that VASP's r²SCAN+rVV10 gave after the learned potential's quench.", "known_error": "It was about 4% under the measured density in 32 chalcogenide glasses and films.", "g_per_cm3": 5.72}, "thermal_conductivity": {"method": "Calculated by the harmonic theory of Allen and Feldman, in r²SCAN+rVV10 without spin, by our plane-wave PAW DFT code. That relaxed the cell's atoms again at its volume, to 0.003 eV/Å, and found its force constants by perturbation theory, at 300 eV and Γ. They were interpolated to 4×4×4 wavevectors. The long-ranged forces of the Born charges are left out in this cell, where the filled and empty levels at that k-point, which may be a defect's, lie within 0.5 eV, and the levels there are smeared by 0.05 eV. A mode's diffusivity sums its couplings to the others by the heat flux, and we gave that sum's delta function a Gaussian's standard deviation of 0.27 meV, which is four spacings of the lower half of the modes. The modes have Bose–Einstein statistics, and the structure is frozen at every temperature. Anharmonicity, the long free paths of sound waves, any electrons' heat and a film's interfaces are left out.", "known_error": "It usually reads low, and it failed its check on changes. For about 35 chalcogenide glasses and films at room temperature, it gave a median of about 0.75 of the measured value, and 0.6 to 1.15 for eight in ten. Most bulk selenides read about 0.7, as did Ge₂Sb₂Te₅, the best-measured film, while one laboratory's films and two Te-rich glasses mostly read high. It followed the changes among bulk Ge–Ga–Se glasses, but among like tellurides it did worse than assuming none. Other temperatures are unchecked, and many such glasses soften or crystallise below 600 K.", "cautions": ["Some of these results are doubtful; see the notes after them."], "at_300_k_w_per_m_k": 0.148, "along_x_y_and_z_at_300_k_w_per_m_k": [0.152, 0.14, 0.153], "by_temperature_w_per_m_k": {"100 K": 0.14, "150 K": 0.145, "200 K": 0.147, "250 K": 0.148, "300 K": 0.148, "400 K": 0.149, "500 K": 0.149, "600 K": 0.149}, "notes_on_the_results": {"cautions": ["In this cell, some interpolated modes away from Γ are imaginary, and are left out."]}}, "run_times": ["r²SCAN+rVV10 relaxation, perturbation theory and Allen–Feldman sums in our DFT code (100 atoms): 3,095 s on 16 vCPUs (AMD EPYC)."]}